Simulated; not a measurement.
{"layers_of": "CH3O", "formula": "CH3O", "series": "Only the coverage changes.", "face": "δ-Ni₂Si(100)", "about": "Part of a network of reactions for the thermal atomic layer deposition of Ni2Si on itself. The slab was cut from the crystal at rev-vdW-DF2's lattice (a = 5.016, b = 3.715, c = 7.040 Å), and is 6.9 Å thick, with its lowest 44% of atoms held and Ni outermost. In rev-vdW-DF2 it had the lowest surface energy, by only 1 to 3%, of 57 endings of 9 low-index faces that aren't polar, each in its smallest cell, at chemical potentials midway between those of the film's equilibria with its two neighbouring solids. In rev-vdW-DF2's tests of this slab with Cl, CO and an adatom, a finer k-mesh than the energies' moved an energy of adsorption by up to 0.007 eV (0.5%), a wider cell (where the site was the same) by 0.009 eV (0.7%), and more held layers by 0.07 eV (5.0%), where the percentages are of those energies' mean size. The film is taken to be this form of the crystal, though it may grow in another, or be amorphous.", "method": "Plane-wave PAW DFT in our DFT code. rev-vdW-DF2 made the structures and vibrations, from starts that learned potentials proposed, and r²SCAN+rVV10, optB88-vdW and RPBE are single points on those structures. optB88-vdW is close kin to rev-vdW-DF2, so their agreement shows little. RPBE has no dispersion, so it binds large fragments too weakly, to the slab and to each other. A star marks what is adsorbed. Energies are electronic, with no zero-point energy unless they say so. PET-MAD ran with D3 dispersion. The slab is Ni48Si24, with its lowest 32 atoms held, in a cell of 1.05 nm² by 25 Å, with a dipole correction. Its k-mesh is 2×2 shifted for structures and 3×3 for energies, which are extrapolated from a Gaussian smearing of 0.2 eV. Each energy had a search for lower electronic states. rev-vdW-DF2's also tested for a magnet, and the other methods have spin only where it found one. Each layer is the lowest that was found with every copy whole and touching the slab, and with no atom of the slab over about 1.8 Å from its site. It has to repeat with the cell, so an order that doesn't fit is missed. Copies may not come within bonding distance, of about 1.25 single bonds, except by metal, Si or B atoms, or as bare P. Nothing here tests a layer against breaking up, or against a compound of the film.", "known_errors": ["Against 9 binding energies of H, O and small molecules on Ru, Rh and Ir, derived from measurements, the mean absolute error was 0.33 eV (29% of the mean size) in rev-vdW-DF2, 0.49 (43%) in r²SCAN+rVV10, 0.33 (29%) in optB88-vdW and 0.29 (25%) in RPBE. In rev-vdW-DF2, all of them were too strong. RPBE's error is mostly that of NH₃ and two alkanes, which it binds too weakly or not at all. In rev-vdW-DF2, 7 differences between them of over 0.2 eV (0.61 on average) were 25% off, and 100% had the right sign. So rev-vdW-DF2 missed our pass mark (0.2 eV and 25%, with differences under 50% off and 85% right in sign). Trends between faces are barely tested. No measured case had a halogen, a precursor or a large ligand, or was on Mo or a compound.", "Against the 7 densest layers seen in vacuum on Ru and Rh, the mean absolute error was 0.10 of a layer (17% of the mean size) in rev-vdW-DF2, 0.14 (23%) in r²SCAN+rVV10, 0.10 (17%) in optB88-vdW and 0.08 (14%) in RPBE. Ours end where one more molecule binds by under 30 kT, partly at assumed temperatures, and Cl's and Br's were 56% and 31% too dense in rev-vdW-DF2, though slow sticking may limit the measured ones. Against 2 measured falls of binding with coverage on Ru, the mean absolute error was 0.18 eV (41% of the mean size) in rev-vdW-DF2, 0.15 (34%) in r²SCAN+rVV10, 0.18 (40%) in optB88-vdW and 0.07 (16%) in RPBE. So rev-vdW-DF2 met our pass mark (20% in the layers, and 0.2 eV and 50% in the falls). No measured case was of a large ligand, or on Mo or a compound.", "For 42 random fragments and faces, a search twice as long from another seed differed by 0.010 eV a copy on average over 216 counts (4% of their mean change with coverage), and 0.24 at worst, where no atom of the slab had moved by over 0.8 Å. Where one had, it was 0.037 eV a copy on average over 69 counts (11% of their mean change with coverage), and 0.23 at worst.", "In 54 random cases with no spin in the narrower cells, VASP's r²SCAN+rVV10 gave the changes in a copy's mean energy with coverage within 0.011 eV of this program's on average (2.4% of their mean size), and 0.05 eV at worst."], "search": "At each count the learned potential PET-MAD began 80 to 96 relaxations, of ordered and random arrangements and of changes to the lowest. Another learned potential also ranked the lowest, with short anneals. DFT relaxed up to 4 of each count, and a lower one may exist.", "reaction": "CH4(g) + H2O(g) → CH3O* + 1.5 H2(g)", "how_to_read": "A further copy's energy is the mean for those added since the row before. Structures have z from the clean slab's highest atom, and leave out H. Distances between copies leave out H. Only the last listed copy vibrates, with everything else still, and it needn't be a typical one.", "clean_face_in_rev-vdW-DF2": {"sides_Å": [[10.24, 0.0], [-0.55, 10.22]], "repeats_of_its_smallest_cell": 4, "work_function_eV": 4.95, "highest_atoms_Å": "Ni 7.19 0.84 -2.36; Ni 4.50 3.40 -2.36; Ni 9.34 8.51 -2.36; Ni 1.80 5.95 -2.36; Ni 5.19 6.83 -1.86; Ni 2.49 9.38 -1.86; Ni 7.89 4.27 -1.86; Ni 0.35 1.72 -1.85; Ni 6.86 8.59 -1.33; Ni 4.71 0.92 -1.33; Ni 9.55 6.03 -1.33; Ni 2.01 3.48 -1.33; Si 8.38 10.20 -0.63; Si 6.24 2.53 -0.63; Si 0.85 7.64 -0.63; Si 3.54 5.09 -0.63; Si 4.67 8.98 -0.65; Si 2.52 1.31 -0.65; Si 7.36 6.42 -0.64; Si -0.17 3.87 -0.65; Ni 3.08 7.30 -0.69; Ni 0.39 9.86 -0.69; Ni 5.78 4.75 -0.69; Ni 8.47 2.20 -0.69; Ni 6.74 0.36 0.00; Ni 4.04 2.91 0.00; Ni 8.88 8.02 0.00; Ni 1.34 5.47 0.00"}, "layers": [{"copies": 1, "per_nm²": 1.0, "each_further_copy_eV": {"rev-vdW-DF2": 0.33, "r²SCAN+rVV10": 0.31, "optB88-vdW": 0.23, "RPBE": 1.06, "range": "0.83 eV, 172% of their mean size (0.10 eV without RPBE)", "signs": "agree"}, "in_rev-vdW-DF2": {"copies_by_their_bonds": {"O to 1 Ni and 1 Si": 1}, "bonds_to_the_slab_Å": {"O–Ni": "2.03", "O–Si": "1.74"}, "mean_bader_charge_e": -0.75, "work_function_eV": 4.55, "largest_move_of_a_slab_atom_Å": 0.1, "the_last_copy's_wavenumbers_cm-1": "92 111 120 222 291 447 971 1125 1143 1408 1428 1437 2918 2997 3036", "structure_Å": "C 9.48 4.49 2.08; O 10.42 4.19 1.03"}}, {"copies": 3, "per_nm²": 2.9, "each_further_copy_eV": {"rev-vdW-DF2": 0.35, "r²SCAN+rVV10": 0.34, "optB88-vdW": 0.25, "RPBE": 1.11, "range": "0.86 eV, 168% of their mean size (0.10 eV without RPBE)", "signs": "agree"}, "mean_of_all_copies_eV": {"rev-vdW-DF2": 0.34, "r²SCAN+rVV10": 0.33, "optB88-vdW": 0.24, "RPBE": 1.09}, "in_rev-vdW-DF2": {"copies_by_their_bonds": {"O to 1 Ni and 1 Si": 3}, "bonds_to_the_slab_Å": {"O–Ni": "2.02 to 2.04", "O–Si": "1.74 to 1.76"}, "to_the_nearest_other_copy_Å": "3.36 to 3.43", "mean_bader_charge_e": -0.76, "work_function_eV": 3.96, "largest_move_of_a_slab_atom_Å": 0.1, "the_last_copy's_wavenumbers_cm-1": "85 112 123 194 295 440 981 1135 1145 1413 1432 1447 2934 3012 3029", "structure_Å": "C 0.51 3.28 2.05; O 0.12 4.23 1.04; C 4.14 9.54 2.07; O 5.09 9.24 1.03; C 7.77 6.06 2.17; O 7.59 6.90 1.01"}}, {"copies": 4, "per_nm²": 3.8, "each_further_copy_eV": {"rev-vdW-DF2": 0.45, "r²SCAN+rVV10": 0.41, "optB88-vdW": 0.34, "RPBE": 1.37, "range": "1.03 eV, 160% of their mean size (0.11 eV without RPBE)", "signs": "agree"}, "mean_of_all_copies_eV": {"rev-vdW-DF2": 0.37, "r²SCAN+rVV10": 0.35, "optB88-vdW": 0.27, "RPBE": 1.16}, "in_rev-vdW-DF2": {"copies_by_their_bonds": {"O to 1 Ni and 1 Si": 4}, "bonds_to_the_slab_Å": {"O–Ni": "2.03 to 2.04", "O–Si": "1.75"}, "to_the_nearest_other_copy_Å": "3.13", "mean_bader_charge_e": -0.76, "work_function_eV": 3.76, "largest_move_of_a_slab_atom_Å": 0.07, "the_last_copy's_wavenumbers_cm-1": "100 125 138 207 295 434 977 1126 1146 1414 1428 1433 2925 2993 3025", "structure_Å": "C 5.22 8.45 2.11; O 4.96 9.36 1.02; C 7.92 5.89 2.11; O 7.66 6.80 1.02; C 3.08 0.78 2.11; O 2.82 1.69 1.02; C 0.38 3.33 2.11; O 0.12 4.24 1.02"}}, {"copies": 6, "per_nm²": 5.7, "each_further_copy_eV": {"rev-vdW-DF2": 0.75, "r²SCAN+rVV10": 0.76, "optB88-vdW": 0.59, "RPBE": 1.58, "range": "0.99 eV, 108% of their mean size (0.17 eV without RPBE)", "signs": "agree"}, "mean_of_all_copies_eV": {"rev-vdW-DF2": 0.49, "r²SCAN+rVV10": 0.48, "optB88-vdW": 0.38, "RPBE": 1.3}, "in_rev-vdW-DF2": {"copies_by_their_bonds": {"O to 1 Ni and 1 Si": 5, "O to 1 Ni": 1}, "bonds_to_the_slab_Å": {"O–Ni": "1.88 to 2.09", "O–Si": "1.72 to 1.76"}, "to_the_nearest_other_copy_Å": "3.03 to 3.13", "mean_bader_charge_e": -0.72, "work_function_eV": 3.76, "largest_move_of_a_slab_atom_Å": 0.56, "the_last_copy_is_bonded": "O to 1 Ni and 1 Si", "the_last_copy's_wavenumbers_cm-1": "101 124 152 233 267 430 985 1125 1143 1410 1416 1441 2933 3011 3022", "structure_Å": "C 9.26 4.28 2.10; O 10.28 4.22 1.08; C 1.35 1.10 1.95; O 1.95 0.55 0.77; C 3.47 8.76 1.95; O 4.06 8.21 0.76; C 6.84 7.11 2.09; O 7.75 6.73 1.04; C 5.64 1.81 2.31; O 4.42 2.24 1.88; C 2.75 4.76 2.69; O 2.83 5.53 1.48"}}, {"copies": 8, "per_nm²": 7.6, "each_further_copy_eV": {"rev-vdW-DF2": 0.78, "r²SCAN+rVV10": 0.8, "optB88-vdW": 0.59, "RPBE": 1.68, "range": "1.09 eV, 113% of their mean size (0.21 eV without RPBE)", "signs": "agree"}, "mean_of_all_copies_eV": {"rev-vdW-DF2": 0.57, "r²SCAN+rVV10": 0.56, "optB88-vdW": 0.43, "RPBE": 1.4}, "in_rev-vdW-DF2": {"copies_by_their_bonds": {"O to 1 Ni and 1 Si": 5, "O to 2 Ni": 2, "O to 1 Si": 1}, "bonds_to_the_slab_Å": {"O–Ni": "1.95 to 2.16", "O–Si": "1.72 to 1.77"}, "to_the_nearest_other_copy_Å": "2.93 to 3.23", "mean_bader_charge_e": -0.72, "work_function_eV": 3.46, "largest_move_of_a_slab_atom_Å": 0.62, "the_last_copy_is_bonded": "O to 2 Ni", "the_last_copy's_wavenumbers_cm-1": "102 162 187 207 293 321 997 1125 1134 1408 1426 1437 2882 2936 2948", "structure_Å": "C 1.47 1.20 1.99; O 1.96 0.55 0.80; C 0.19 7.52 2.74; O -0.24 6.96 1.51; C 2.79 4.58 2.63; O 2.82 5.45 1.50; C 7.52 9.69 2.55; O 7.63 10.61 1.46; C 3.49 8.79 1.95; O 4.14 8.26 0.77; C 9.30 4.02 2.06; O 10.33 4.08 1.06; C 6.34 6.26 2.02; O 6.78 5.67 0.79; C 5.89 2.42 2.50; O 5.21 1.70 1.48"}}, {"copies": 9, "per_nm²": 8.6, "mean_of_all_copies_eV": {"rev-vdW-DF2": 0.69, "r²SCAN+rVV10": 0.67, "optB88-vdW": 0.55, "RPBE": 1.56}, "in_rev-vdW-DF2": {"copies_by_their_bonds": {"O to 1 Ni and 1 Si": 6, "O to 2 Ni": 2, "O to 1 Si": 1}, "bonds_to_the_slab_Å": {"O–Ni": "1.96 to 2.18", "O–Si": "1.70 to 1.76"}, "to_the_nearest_other_copy_Å": "2.60 to 3.17", "mean_bader_charge_e": -0.73, "work_function_eV": 3.18, "largest_move_of_a_slab_atom_Å": 1.05, "the_last_copy_is_bonded": "O to 1 Ni and 1 Si", "the_last_copy's_wavenumbers_cm-1": "175 204 248 304 322 458 963 1114 1145 1399 1439 1444 2963 3033 3065", "structure_Å": "C 1.77 1.27 2.03; O 2.11 0.54 0.86; C 0.21 7.84 2.68; O -0.43 7.10 1.66; C 1.59 4.64 2.76; O 2.14 5.48 1.74; C 8.09 10.46 2.69; O 7.70 10.69 1.34; C 3.64 8.59 1.99; O 4.20 8.13 0.76; C 8.75 3.86 1.72; O 9.58 3.27 0.69; C 6.86 7.24 2.13; O 6.94 6.23 1.14; C 5.54 1.54 2.81; O 5.12 1.28 1.49; C 4.83 4.75 2.52; O 4.47 4.49 1.15"}}, {"copies": 10, "per_nm²": 9.6, "mean_of_all_copies_eV": {"rev-vdW-DF2": 0.78, "r²SCAN+rVV10": 0.81, "optB88-vdW": 0.63, "RPBE": 1.66}, "in_rev-vdW-DF2": {"copies_by_their_bonds": {"O to 1 Ni and 1 Si": 6, "O to 2 Ni": 2, "O to 1 Si": 2}, "bonds_to_the_slab_Å": {"O–Ni": "1.95 to 2.12", "O–Si": "1.69 to 1.76"}, "to_the_nearest_other_copy_Å": "2.53 to 3.15", "mean_bader_charge_e": -0.73, "work_function_eV": 3.22, "largest_move_of_a_slab_atom_Å": 1.54, "the_last_copy_is_bonded": "O to 1 Ni and 1 Si", "the_last_copy's_wavenumbers_cm-1": "208 218 242 271 398 434 1005 1138 1152 1392 1448 1456 2949 3024 3064", "structure_Å": "C 2.93 3.48 2.85; O 3.65 3.91 1.69; C 0.64 6.98 2.79; O 0.12 6.45 1.58; C 9.39 0.60 3.59; O 8.93 0.89 2.29; C 6.05 2.21 2.78; O 5.77 1.89 1.43; C 10.00 3.35 1.98; O 9.50 3.31 0.64; C 7.49 8.10 2.72; O 8.36 8.65 1.72; C 4.28 6.22 3.30; O 3.73 6.43 2.01; C 7.33 5.09 1.68; O 6.66 5.89 0.69; C 1.37 10.16 1.62; O 0.98 11.01 0.54; C 4.37 9.41 2.21; O 5.17 9.13 1.06"}}, {"copies": 11, "per_nm²": 10.5, "mean_of_all_copies_eV": {"rev-vdW-DF2": 0.98, "r²SCAN+rVV10": 0.97, "optB88-vdW": 0.83, "RPBE": 1.94}, "in_rev-vdW-DF2": {"copies_by_their_bonds": {"O to 1 Ni and 1 Si": 6, "O to 1 Ni": 2, "O to 1 Si": 2, "O to 2 Ni": 1}, "bonds_to_the_slab_Å": {"O–Ni": "1.83 to 2.10", "O–Si": "1.68 to 1.77"}, "to_the_nearest_other_copy_Å": "2.42 to 2.89", "mean_bader_charge_e": -0.7, "work_function_eV": 3.68, "largest_move_of_a_slab_atom_Å": 0.8, "the_last_copy_is_bonded": "O to 1 Ni and 1 Si", "the_last_copy's_wavenumbers_cm-1": "177 235 259 333 394 602 992 1128 1174 1405 1433 1457 2979 3067 3077", "structure_Å": "C 0.40 6.97 2.91; O 0.74 7.48 1.63; C 3.95 2.24 3.17; O 4.37 2.87 2.01; C 3.51 5.36 3.16; O 3.32 5.62 1.78; C 9.68 10.36 2.72; O 8.72 10.58 1.71; C 2.25 10.21 1.46; O 1.34 11.02 0.69; C 6.30 5.34 1.92; O 6.75 5.42 0.56; C 7.48 8.03 2.50; O 8.13 7.27 1.48; C 4.16 8.32 2.18; O 4.34 8.13 0.77; C 6.74 0.78 3.17; O 6.22 0.66 1.89; C 1.05 3.63 2.18; O 0.48 4.62 1.32; C 8.40 3.18 1.79; O 9.08 3.02 0.54"}}, {"copies": 12, "per_nm²": 11.5, "mean_of_all_copies_eV": {"rev-vdW-DF2": 1.12, "r²SCAN+rVV10": 1.13, "optB88-vdW": 0.97, "RPBE": 2.12}, "in_rev-vdW-DF2": {"copies_by_their_bonds": {"O to 1 Ni and 1 Si": 6, "O to 1 Ni": 3, "O to 1 Si": 3}, "bonds_to_the_slab_Å": {"O–Ni": "1.82 to 2.11", "O–Si": "1.65 to 1.77"}, "to_the_nearest_other_copy_Å": "2.56 to 2.85", "mean_bader_charge_e": -0.7, "work_function_eV": 3.9, "largest_move_of_a_slab_atom_Å": 1.14, "the_last_copy_is_bonded": "O to 1 Ni and 1 Si", "the_last_copy's_wavenumbers_cm-1": "184 233 248 341 378 445 1018 1121 1155 1407 1442 1444 2999 3097 3142", "structure_Å": "C 3.38 2.41 3.46; O 3.63 2.08 2.13; C 8.78 5.21 2.75; O 8.61 4.41 1.60; C 8.91 1.45 2.04; O 9.36 1.26 0.68; C 6.21 0.55 3.05; O 6.67 -0.07 1.89; C 6.22 7.16 1.85; O 7.32 6.78 1.00; C 3.63 5.77 2.66; O 3.83 5.10 1.42; C 3.55 9.07 1.85; O 3.85 8.39 0.62; C 1.12 3.95 2.03; O 0.67 3.75 0.68; C 1.50 0.53 1.95; O 2.04 0.25 0.64; C 8.34 8.57 3.44; O 8.98 8.75 2.21; C 1.02 7.57 3.36; O 1.15 7.19 2.00; C 6.16 3.70 2.29; O 6.02 2.83 1.16"}}], "denser_layers": "With 13 copies DFT's relaxations left no such layer: one of the slab's atoms left its site (7 starts). So the last row is where the search ended, and a real layer may saturate before or after it.", "lower_structures": ["In rev-vdW-DF2, with 12 in the cell, a start in which one of the slab's atoms left its site ended 0.58 eV a cell lower, so that layer is at best metastable."], "whether_the_methods_agree_on_further_copies": {"margin_eV": 0.05, "on_each_member's_sign": {"agree": 5, "disagree": 0}, "on_each_pair's_order": {"agree": 8, "disagree": 0, "too_close_to_tell": 2}}, "doubts": ["Some of these results are doubtful; see the notes after them."], "notes_on_the_results": {"doubts": ["With 9, 10, 12 in the cell, atoms of the slab move by up to 1.5 Å, which the listed structures don't show. So those energies include a lifting of atoms or a rebuilding of the face, which wasn't searched for itself. They can lie several eV a cell above the lowest, so no further copy's energy is listed between such a row and the next."]}, "run_times": ["a search for a fragment's layers with the learned potential PET-MAD (142 atoms): 7,849 s on 16 vCPUs (AMD EPYC).", "anneals by molecular dynamics, and relaxations with a learned potential, and not DFT, 10 runs (77 to 137 atoms): 37 to 188 s each on one shared H100.", "relaxations with a learned potential, and not DFT, 10 runs (77 to 137 atoms): 1 to 4 s each on one shared H100.", "rev-vdW-DF2 relaxation of a slab in our DFT code, 45 runs (72 to 137 atoms): 23 to 774 s each on 16 vCPUs (AMD EPYC, Intel Xeon).", "rev-vdW-DF2 single point on a slab in our DFT code, with a search for lower electronic states, 11 runs (72 to 132 atoms): 17 to 528 s each on 16 vCPUs (AMD EPYC).", "r²SCAN+rVV10 single point on a slab in our DFT code, with a search for lower electronic states, 10 runs (72 to 132 atoms): 100 to 230 s each on 16 vCPUs (AMD EPYC).", "optB88-vdW single point on a slab in our DFT code, with a search for lower electronic states, 10 runs (72 to 132 atoms): 37 to 92 s each on 16 vCPUs (AMD EPYC).", "RPBE single point on a slab in our DFT code, with a search for lower electronic states, 10 runs (72 to 132 atoms): 30 to 75 s each on 16 vCPUs (AMD EPYC).", "rev-vdW-DF2 force constants of an adsorbate by finite differences in our DFT code, 9 runs (77 to 132 atoms): 549 to 771 s each on 16 vCPUs (AMD EPYC)."]}